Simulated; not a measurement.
{"formula": "PmPuO4", "space_group": "R-3m", "property": "magnetic ground state among collinear orders", "method": {"name": "r²SCAN+U (U = 1 eV on Pu)", "program": "our DFT code", "known_error": "Our tests don't give its error for the magnetic order of a compound of Np or Pu, and it can choose the wrong order, or give one to a crystal that really has none."}, "notes": ["The moments are spins alone, and a site's is that within a sphere whose radius is about 0.4 of its atom's shortest bond.", "A label such as O1 counts that element's sites, in the structure's order.", "Pm is calculated as trivalent, with its 4f electrons held in the core, so their moment and levels are left out. Its PAW file is pslibrary's, regenerated with an added f projector that was set by agreement with VASP.", "The moments on plutonium are the spins alone, without the orbital moment, which opposes the spin and is usually as large or larger. The real moments on plutonium, and their order, may be quite different, or they may vanish.", "The ground state's band edges weren't searched for again with spin–orbit coupling, so its gap with that may be too wide. VASP's runs for spin–orbit coupling didn't start from the ground state's filling of the orbitals, and with a U they may have ended in others.", "With spin–orbit coupling a gap in r²SCAN+U is usually too narrow, so it needn't be nearer the real one than the gap without.", "The ground state's values with spin–orbit coupling are our DFT code's without it, plus the changes that VASP finds in r²SCAN+U, since our DFT code can't add it with our PAW files that hold 4f electrons in the core."], "caution": "Some of these results are doubtful; see the notes after them.", "structure": {"cell": {"a": 3.882, "c": 18.265}, "sites": [["Pm", "3a", 0, 0, 0], ["Pu", "3b", 0, 0, 0.5], ["O", "6c", 0, 0, 0.1336], ["O", "6c", 0, 0, 0.3839]], "relaxed_in": "r²SCAN+U (U = 1 eV on Pu)", "starting_structure": "a calculated one from the Alexandria database"}, "values": {"magnetic_order_without_4f_moments": "ferromagnetic", "kind_of_order_is_decided_in_this_method": true, "net_moment_without_4f_moments_μB_per_formula_unit": 3.0, "magnetisation_without_4f_moments_T": 0.44, "site_moments_without_4f_moments_μB": {"Pu": 2.89, "O1": -0.07, "O2": -0.1}, "with_spin_orbit": {"sizes_of_spin_moments_without_4f_moments_μB": {"Pu": 2.73}, "net_spin_moment_without_4f_moments_μB_per_formula_unit": 2.9}, "without_it_on_the_same_k_points": {"sizes_of_spin_moments_without_4f_moments_μB": {"Pu": 2.85}, "net_spin_moment_without_4f_moments_μB_per_formula_unit": 3.0}, "list_of_orders": [{"order": "parallel spins", "energy_meV_per_magnetic_atom": 0}, {"order": "spins opposed in none of the Pu–Pu pairs at 3.88 Å, all at 6.49 Å and none at 6.72 Å", "energy_meV_per_magnetic_atom": 1.8}, {"order": "spins opposed in 1/3 of the Pu–Pu pairs at 3.88 Å, 1/6 at 6.49 Å and 2/3 at 6.72 Å", "energy_meV_per_magnetic_atom": 9.8}, {"order": "spins opposed in 2/3 of the Pu–Pu pairs at 3.88 Å, 1/3 at 6.49 Å and 2/3 at 6.72 Å", "energy_meV_per_magnetic_atom": 18.3}]}, "ground_state": {"method": "r²SCAN+U", "program": "our DFT code", "energy_above_hull_meV_per_atom": 0}, "notes_on_the_results": {"notes": ["The values with spin–orbit coupling rest on a further run, with no atom moved and the spins started along c. All the others leave it out. That run, and the one without it on the same k-points, are VASP's in r²SCAN+U, since our DFT code can't add it with our PAW files that hold 4f electrons in the core. VASP's hold them there too. A small change in an actinide's spin doesn't show that the coupling matters little.", "By their coarse meshes of k-points, the list's energies can be several meV off.", "This is the lowest state found from eight collinear starts. The list's distances and energies, per Pu, are from rougher runs with fewer k-points, on the structure relaxed from parallel spins. With the full k-points, and relaxed only where that promised a gain, the best other state lies 1.8 meV per Pu higher. The list leaves out further states, from +18.4 up.", "The electrons with a U may settle in several states, and this is the lowest that a search found in this cell."]}}